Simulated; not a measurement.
{"formula": "Cu2GeO3", "space_group": "Imm2", "property": "Seebeck coefficient against doping and temperature", "of": {"carriers": "holes"}, "method": {"name": "Boltzmann equation at a constant relaxation time, on r²SCAN's bands with spin–orbit coupling", "program": "The DFT code and BoltzTraP2 26.3.1", "known_error": "In our tests on six undoped semimetals at 300 K, it had the wrong sign in four, and missed the measured coefficients by 9 to 177 μV/K. In later tests with the DFT code on ScAs and WSi₂, whose bands overlap by over 1 eV, it had the right signs, and missed their small coefficients by up to 7 μV/K. In our tests on 18 doped crystals with gaps under 1 eV in r²SCAN, it missed 76 measured coefficients by 24 μV/K in the median, and nine in ten by under 100."}, "notes": ["BoltzTraP2 interpolated the bands from 211 k-points that symmetry leaves distinct, and misses further points near the edges by about 1 meV.", "The undoped values hang on the gap, and the coefficient above all on the assumption that electrons and holes have the same relaxation time.", "Each mass is that of one parabolic band with as many holes and the same conductivity or Seebeck coefficient. Those are of the holes alone, and count the undoped crystal's own among them.", "The values without an axis are for grains of all orientations side by side.", "While one sign of carrier conducts, the coefficient depends on how the relaxation time changes with energy, and not on its length. The second set of values has scattering in proportion to the density of states, which in doped crystals missed measurements by more, nearly always falling short, and sometimes had the wrong sign.", "Doping only moves the Fermi level in the static crystal's bands, which is crude at 10²¹ per cm³. Phonon drag and polarons are left out, and whether the crystal can be so doped or so heated isn't calculated.", "The remaining notes are on the crystal's structure and ground state.", "r²SCAN binds monovalent Cu in oxides too weakly against divalent Cu and the metal, by about 0.1 eV for each Cu atom in our test against measurement. So it makes Cu₂O unstable against CuO and Cu, though the real one is stable.", "r²SCAN puts Cu's and Ag's filled d levels too high, so such a compound's gap is typically 0.8 to 1.5 eV too narrow, and can close."], "caution": "Some of these results are doubtful; see the notes after them.", "values": {"net_doping_per_cm3": [1e+18, 1e+19, 1e+20, 1e+21], "seebeck_coefficient_microvolt_per_K": {"300 K": [-76, -63, 100, 104], "600 K": [-81, -78, -28, 142], "900 K": [-92, -91, -77, 84]}, "seebeck_coefficient_with_scattering_by_density_of_states_microvolt_per_K": {"300 K": [-78, -87, -142, 2], "600 K": [-74, -76, -98, -152], "900 K": [-71, -72, -82, -142]}, "seebeck_coefficient_by_axis_microvolt_per_K": {"a": {"300 K": [-76, -67, 83, 107], "600 K": [-74, -71, -27, 133], "900 K": [-82, -81, -69, 72]}, "b": {"300 K": [-81, -67, 102, 96], "600 K": [-95, -92, -45, 135], "900 K": [-106, -105, -95, 65]}, "c": {"300 K": [-68, -48, 135, 105], "600 K": [-81, -76, -8, 166], "900 K": [-94, -92, -72, 123]}}, "conductivity_over_relaxation_time_1e18_per_ohm_m_s": {"300 K": [1.5, 1.4, 1.3, 7.7], "600 K": [4.1, 4.0, 3.3, 6.4], "900 K": [7.6, 7.5, 6.6, 6.2]}, "conductivity_over_relaxation_time_by_axis_1e18_per_ohm_m_s": {"a": {"300 K": [2.6, 2.3, 2.0, 12], "600 K": [6.3, 6.1, 5.1, 9.5], "900 K": [11, 11, 9.5, 8.9]}, "b": {"300 K": [1.1, 1.0, 1.0, 5.7], "600 K": [3.4, 3.2, 2.6, 4.6], "900 K": [6.6, 6.5, 5.6, 4.6]}, "c": {"300 K": [0.85, 0.78, 0.87, 5.7], "600 K": [2.6, 2.5, 2.1, 5.0], "900 K": [5.4, 5.3, 4.6, 4.9]}}, "undoped_seebeck_coefficient_microvolt_per_K": {"300 K": -77, "600 K": -82, "900 K": -92}, "undoped_seebeck_coefficient_with_scattering_by_density_of_states_microvolt_per_K": {"300 K": -77, "600 K": -74, "900 K": -71}, "undoped_seebeck_coefficient_by_axis_microvolt_per_K": {"a": {"300 K": -77, "600 K": -74, "900 K": -82}, "b": {"300 K": -83, "600 K": -95, "900 K": -106}, "c": {"300 K": -70, "600 K": -82, "900 K": -94}}, "undoped_conductivity_over_relaxation_time_1e18_per_ohm_m_s": {"300 K": 1.5, "600 K": 4.1, "900 K": 7.6}, "undoped_conductivity_over_relaxation_time_by_axis_1e18_per_ohm_m_s": {"a": {"300 K": 2.6, "600 K": 6.3, "900 K": 11}, "b": {"300 K": 1.2, "600 K": 3.4, "900 K": 6.6}, "c": {"300 K": 0.86, "600 K": 2.6, "900 K": 5.4}}, "undoped_carriers_of_each_sign_per_cm3": {"300 K": 1.8e+19, "600 K": 5.9e+19, "900 K": 1.3e+20}, "fermi_level_below_the_valence_band_top_eV": {"300 K": [-0.06, -0.05, -0.01, 0.09], "600 K": [-0.12, -0.11, -0.07, 0.05], "900 K": [-0.18, -0.18, -0.15, -0.01]}, "conductivity_mass_in_electron_masses": {"300 K": [3.4, 3.4, 3.5, 3.7], "600 K": [4.3, 4.3, 4.3, 4.8], "900 K": [6.1, 6.1, 6.2, 6.7]}, "seebeck_mass_in_electron_masses": {"300 K": [3.6, 3.6, 3.6, 3.8], "600 K": [3.8, 3.8, 3.8, 3.8], "900 K": [3.8, 3.8, 3.8, 3.8]}, "highest_power_factor_over_relaxation_time_1e10_W_per_m_K2_s": {"300 K": 8.3, "600 K": 13, "900 K": 4.3}, "doping_at_that_power_factor_per_cm3": {"300 K": 8e+20, "600 K": 1e+21, "900 K": 1e+21}, "seebeck_coefficient_at_that_power_factor_microvolt_per_K": {"300 K": 114, "600 K": 142, "900 K": 84}, "gap_of_these_bands_eV": 0.0}, "structure": {"cell": {"a": 2.997, "b": 10.918, "c": 4.344}, "sites": [["Cu", "4d", 0, 0.28, 0], ["Ge", "2a", 0, 0, 0.032], ["O", "2b", 0, 0.5, 0.3044], ["O", "4d", 0, 0.1342, 0.254]], "relaxed_in": "r²SCAN", "starting_structure": "a calculated one from the Open Quantum Materials Database"}, "ground_state": {"method": "r²SCAN", "program": "dft", "energy_above_hull_meV_per_atom": 200, "magnetic_order": "none"}, "notes_on_the_results": {"notes": ["The undoped crystal's own electrons and holes change the coefficient by 10 μV/K or more up to 10²⁰ per cm³ at 300 K, up to 10²¹ at 600 K and up to 10²¹ at 900 K, and the second set's often at heavier doping and lower temperature too. Those values, of which some even have their sign reversed, hang on the gap, and on giving electrons and holes the same relaxation time. r²SCAN can close a real gap. HSE06 gives these bands a gap of 1.30 eV.", "The bands have next to no gap or overlap, against a gap or overlap of under 0.05 eV without spin–orbit coupling. A narrow gap or an overlap can change much with the method, and these results with it.", "Within 0.3 eV of their top, the valence bands have maxima at the zone-boundary point k = (0, 1, 0) (one valley), at a point near k = (0.39, 0.49, 0.5) (2 valleys, in one spin–orbit branch, 0.22 eV lower) and at the zone-boundary point k = (0.5, 0, 0.5) (2 valleys, in one spin–orbit branch, 0.26 eV lower). Here k is in the reciprocal axes of the conventional cell. Valleys with a barrier of under 15 meV between them count as one. Where the coupling parts the spins, a valley that is named for a point may lie beside it.", "If the real crystal has a gap, even HSE06 may leave it too narrow or closed, since the structure was relaxed without one, which can move the bonds that set it.", "The highest power factor is sought among the dopings of 10¹⁷ to 10²¹ per cm³ that give the coefficient the carriers' own sign, and leave the Fermi level within 0.5 eV of the gap. At 600 and 900 K it is still rising at one of those limits. At 900 K its coefficient is under 100 μV/K in size, so the carriers' own conduction of heat would leave a poor thermoelectric.", "The remaining notes are on the crystal's structure and ground state.", "Another structure of this formula, one built by analogy in space group P2_12_12_1, lies 30 meV per atom below the crystal."]}, "run_times": {"this_property": ["r²SCAN+SOC single point with band energies, 4 runs (6 atoms, 768 k-points): from 14 s (bands at 31 k-points) to 20 s (bands at 103 k-points) on 16 vCPUs (AMD EPYC), summing to 72 s.", "BoltzTraP2, band interpolation and Boltzmann transport (6 atoms, 12 bands, 211 irreducible k-points): 33 s on 4 vCPUs (AMD EPYC).", "BoltzTraP2, band interpolation and search for valleys (6 atoms, 12 bands, 211 irreducible k-points): 22 s on 4 vCPUs (AMD EPYC).", "Together these used 23 vCPU-minutes."]}}